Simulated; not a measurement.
{"formula": "Ti2W", "space_group": "P-3m1", "property": "orbital make-up of the electronic states", "method": {"name": "r²SCAN, with Löwdin's projections of the states", "program": "our DFT code", "known_error": "In our tests on 61 crystals, our DFT code and VASP agreed within 0.05 eV on a centre and 1 point on a share nine times in ten, but another choice of orbitals often changes a share by 10 to 60% of itself, and typically moves a centre by 0.1 eV, or by 0.3 for an early metal's d and 0.7 for a metal's p."}, "notes": ["Our DFT code projects the states on free atoms' orbitals, made orthogonal by Löwdin's method, and our own script averages over energy, so counts and shares are approximate.", "A shell's centre is the mean energy of the middle 80% of its filled states, over all its element's atoms, and its marks are the means around their 10% and 90% points. Its count includes its share of the bonds, so a formally empty shell has one too.", "Energies are from the Fermi level, and states are counted down to −17 eV. A shell may have gaps between its marks, so its centre is a mean and needn't be a level. Weight in a distant band can pull a mark far out, and the centre too.", "Densities of states are of both spins, and are converged to about 5%, except beside narrow peaks and in dips. Those at the Fermi level are averaged over about 0.1 eV, so beside a steep edge they take in its tail.", "The rest of the states lies in shells that aren't named, such as most elements' outer s, or in no orbital, as between the atoms. Most metals' empty p shells aren't projected on, so their neighbours' counts and shares take in part of that weight.", "These states are calculated without spin–orbit coupling, which would split W 5d."], "caution": "The crystal's structure or ground state is in some doubt; see the notes after the results.", "values": {"filled_shells": {"Ti 3d": {"electrons_per_atom": 2.9, "centre_eV": -1.32, "lower_mark_eV": -3.1, "upper_mark_eV": -0.2}, "W 5d": {"electrons_per_atom": 5.2, "centre_eV": -1.7, "lower_mark_eV": -3.1, "upper_mark_eV": -0.5}}, "states_at_the_fermi_level_per_eV_per_atom": 1.02, "mean_states_per_eV_per_atom_in_ranges_from_the_fermi_level": {"−1.5 to 0 eV": 1.55, "−0.3 to 0 eV": 1.48, "0 to 0.3 eV": 0.79, "0 to 1.5 eV": 0.81}, "shares_at_the_fermi_level_percent": {"Ti 3d": 60, "W 5d": 20, "the rest": 20}, "states_at_the_fermi_level_per_eV_per_atom_of_its_element": {"Ti 3d": 0.91, "W 5d": 0.61}}, "structure": {"cell": {"a": 4.478, "c": 2.823}, "sites": [["Ti", "2d", "1/3", "2/3", 0.2995], ["W", "1a", 0, 0, 0]], "relaxed_in": "r²SCAN", "starting_structure": "a calculated one from the Alexandria database"}, "ground_state": {"method": "r²SCAN", "program": "our DFT code", "energy_above_hull_meV_per_atom": 46, "magnetic_order": "antiferromagnetic"}, "notes_on_the_results": {"notes": ["Within 1.5 eV of the Fermi level the density of states, per eV and atom and averaged over about 0.1 eV, is highest (2.04) at −1.35 eV. It stays above half of that from −1.53 to +0.03 eV, which reaches beyond those 1.5 eV. Within 1.5 eV of the Fermi level it is lowest (0.36) at +1.40 eV.", "The remaining notes are on the crystal's structure and ground state.", "DFT often gives a metal weak moments that the real one lacks, so this one's may not be real."]}, "run_times": {"this_property": ["Our DFT code, r²SCAN single point with density of states (6 atoms, 567 k-points, 3,468-point k-mesh for the density of states, spin-polarised): 37 s on 16 vCPUs (Intel Xeon)."]}}